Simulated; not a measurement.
{"formula": "Ti2MnNiIr2Ga2", "space_group": "P-4m2", "property": "plasma frequency and Fermi velocity", "method": {"name": "r²SCAN", "program": "The DFT code and BoltzTraP2 26.3.1", "known_error": "In our tests on 28 metals, its plasma frequencies missed the measured ones by 13% in the median and were mostly too high, most of all in the magnets Fe and FeSn, at 1.7 and 2.6 times the measured."}, "notes": ["BoltzTraP2 interpolated the bands from 180 irreducible k-points. The sums over the Fermi surface are at 300 K, without spin–orbit coupling. The plasma frequency is Drude's, unscreened. All electrons are taken to have one mean free path λ, which isn't calculated. Correlations that make electrons heavier are left out.", "These are the figures of the magnetic order that is given, and can change much with that order.", "The remaining notes are on the crystal's structure and ground state.", "r²SCAN can give a metal moments that are too large, or that the real one lacks, and can choose the wrong order."], "caution": "The crystal's structure or ground state is in some doubt; see the notes after the results.", "values": {"plasma_frequency_eV": 2.28, "rms_fermi_velocity_1e5_m_per_s": 2.81, "resistivity_times_mean_free_path_1e-16_ohm_m2": 29.5, "lowest_plasma_frequency_eV": 1.67, "highest_plasma_frequency_eV": 3.16, "resistivity_times_mean_free_path_along_best_axis_1e-16_ohm_m2": 16.9, "resistivity_times_mean_free_path_along_worst_axis_1e-16_ohm_m2": 47.0, "spin_polarisation_of_current_percent": 23}, "structure": {"cell": {"a": 4.011, "c": 6.924}, "sites": [["Ti", "2g", 0, 0.5, 0.2606], ["Mn", "1a", 0, 0, 0], ["Ni", "1c", 0.5, 0.5, 0.5], ["Ir", "1b", 0.5, 0.5, 0], ["Ir", "1d", 0, 0, 0.5], ["Ga", "2g", 0, 0.5, 0.7435]], "relaxed_in": "r²SCAN", "starting_structure": "a calculated one from the Open Quantum Materials Database"}, "ground_state": {"method": "r²SCAN", "program": "dft", "energy_above_hull_meV_per_atom": 44, "magnetic_order": "ferrimagnetic"}, "notes_on_the_results": {"notes": ["The plasma frequency is 1.67 eV in the ab plane and 3.16 along c, with a root mean square of 2.28.", "The resistivity times λ is 47.0 × 10⁻¹⁶ Ω m² in the ab plane and 16.9 along c, with a harmonic mean of 29.5.", "The mean plasma frequency is 1.79 eV for the majority spin and 1.42 eV for the minority spin, which add in squares. In these sums the two spins have 0.18 and 0.17 states per eV and atom, with root-mean-square velocities of 3.09 and 2.49 × 10⁵ m/s. With one relaxation time, the current's spin polarisation is 23%, in favour of the majority spin.", "The remaining notes are on the crystal's structure and ground state.", "The crystal's relaxation moved far from the starting structure."]}, "run_times": {"this_property": ["r²SCAN single point with band energies, 3 runs (8 atoms, 720 k-points, spin-polarised): from 21 s (bands at 75 k-points) to 38 s (bands at 320 k-points) on 16 vCPUs (AMD EPYC), summing to 80 s.", "BoltzTraP2, band interpolation and Boltzmann transport, 2 runs (8 atoms, 11 bands): 8 s (75 irreducible k-points) and 8 s (180 irreducible k-points) on 4 vCPUs (AMD EPYC).", "Together these used 22 vCPU-minutes."]}}